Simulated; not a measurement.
{"formula": "Li3LaBi2S6", "space_group": "C2/m", "property": "refractive index and optical absorption", "method": {"name": "r²SCAN by independent particles, moved to HSE06's gap, without excitons, local fields, phonons or spin–orbit coupling", "program": "dft", "known_error": "In our tests on 54 crystals with direct gaps over 1.2 eV, it missed the refractive index measured below the gap by 3% on average, while Abbe numbers were about a quarter too high, and absorption near the edge was often only half the measured."}, "notes": ["If p, d or f levels of Bi form a band edge, spin–orbit coupling mixes them, which can brighten a weak or forbidden transition, though not one that parity forbids, and can shrink the spread between polarisations. r²SCAN misplaces the f levels of La, so the transitions from or to them are unreliable.", "The onsets share the error of HSE06's gap. In our tests on 56 compounds of Tl, Pb or Bi, HSE06 without spin–orbit coupling missed the measured gap by 0.5 eV on average, and was usually too wide.", "Coordinates of k are in the reciprocal axes of the conventional cell.", "The remaining notes are on the crystal's structure and ground state.", "Without spin–orbit coupling, the gap in r²SCAN of a compound of Pb, Bi or Po can be far wider than the real one, as it is in PbTe and Bi₂Te₃.", "With spin–orbit coupling a gap in r²SCAN is usually too narrow, so it needn't be nearer the real one than the gap without."], "caution": "Some of these results are doubtful; see the notes after them.", "values": {"refractive_index_at_long_wavelengths": 2.76, "electronic_permittivity": 7.64, "refractive_index_at_589_nm": 3.02, "refractive_index_at_589_nm_by_polarisation": {"perpendicular to the ab plane": 2.92, "along a": 3.05, "along b": 3.09}, "birefringence_at_long_wavelengths": 0.131, "birefringence_at_589_nm": 0.175, "abbe_number": 8.5, "onset_of_direct_absorption_at_1_per_μm_eV": 3.09, "onset_above_band_gap_eV": 0.34, "onset_of_direct_absorption_at_10_per_μm_eV": 3.38, "direct_absorption_at_589_nm_per_μm": 0, "efficiency_of_an_ideal_solar_cell_0.5_μm_thick_by_direct_absorption_percent": 3.2}, "structure": {"cell": {"a": 6.966, "b": 12.155, "c": 6.679, "beta": 109.39}, "sites": [["Li", "2a", 0, 0, 0], ["Li", "4g", 0, 0.311, 0], ["La", "2d", 0, 0.5, 0.5], ["Bi", "4h", 0, 0.1646, 0.5], ["S", "4i", 0.2397, 0, 0.7581], ["S", "8j", 0.2472, 0.1693, 0.2403]], "relaxed_in": "r²SCAN", "starting_structure": "a calculated one from the Alexandria database"}, "ground_state": {"method": "r²SCAN", "program": "dft", "energy_above_hull_meV_per_atom": 19, "magnetic_order": "none"}, "notes_on_the_results": {"notes": ["Every transition is moved up by 0.37 eV, which makes the least direct gap 2.84 eV, as in HSE06. The band gap in HSE06 is 2.74 eV, and without phonons nothing is absorbed between the two.", "The transition across r²SCAN's least direct gap, at the zone-boundary point k = (0, 1, 0), is forbidden or nearly so: its Kane energy 2|p|²/m is under 0.01 eV. The first transition at that point whose mean Kane energy is 1 eV or more lies 0.63 eV higher.", "Some polarisation reaches 1 per μm at 3.07 eV, and at 3.22 eV all of them do, a spread of 0.15 eV. The first polarisation lies at 37° from c and the last at 15° from a, 87° apart.", "Up to 10 eV, the mean ε₂, smoothed by 0.1 eV, has peaks of 21 at 4.5 eV and 6.5 at 7.4 eV.", "Sunlight (AM1.5G) offers 3.6 mA/cm² above the band gap of 2.74 eV, of which a film 500 nm thick on a mirror, with no reflection at its front, absorbs 1.4 by direct transitions. With only the radiative loss of a perfect absorber with that gap, a film's efficiency would be 3.2%.", "Spin–orbit coupling, which is left out, narrows the least direct gap by 0.52 eV, and may move the onsets by as much. The Abbe number would be lower, with the edge so near to blue light. A solar cell's efficiency could be far from this one."]}, "run_times": {"this_property": ["HSE06 single point with band energies (12 atoms, 36 k-points, bands at 5 k-points): 10 s on 16 vCPUs (AMD EPYC).", "r²SCAN single point with independent-particle optics (12 atoms, 80 k-points, 106 bands, k·p interpolation between the k-points): 71 s on 4 vCPUs (Intel Xeon).", "r²SCAN single point with independent-particle optics (12 atoms, 80 k-points, 1 k-point for the optics, 33 empty bands): 21 s on 4 vCPUs (Intel Xeon).", "Together these used 8.8 vCPU-minutes."]}}